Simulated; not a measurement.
{"formula": "BaMg2Ag4Zn", "space_group": "R-3m", "property": "relaxed structure and formation energy", "method": {"name": "r²SCAN", "program": "dft", "known_error": "On alloys and other crystals with few anions or none in our tests, it missed measured formation enthalpies by 0.05 eV per atom and volumes by 1.5% on average. Its competing phases and elements may have used any of our builds. Put on one zero, their energies agreed within 0.13 meV per atom in nine of ten, but about one magnetic run in fifty ended in another state."}, "notes": ["A learned potential took the relaxation's first steps, and DFT finished it. No distortion of lower symmetry was looked for, except any that an order of spins or orbitals brings, so the crystal may be unstable against one.", "The hull is built from a list of measured and predicted phases of these elements, in the same method. Most of those were relaxed by a learned potential and then loosely by DFT, which in a few left the potential's cell as it was.", "In our tests the cohesive energies of 22 transition metals missed by 0.4 eV per atom on average, and a compound carries its elements' errors in proportion.", "The states at the Fermi level are averaged over about 0.1 eV.", "A label such as Ag1 counts that element's sites, in the structure's order.", "The formation energy is relative to bcc Ba, hcp Mg, fcc Ag and hcp Zn.", "Our list of phases has no other structure of this formula, so none was compared."], "values": {"formation_energy_eV_per_atom": -0.132, "energy_above_hull_meV_per_atom": 105, "cohesive_energy_eV_per_atom": 2.43, "band_gap_eV": 0.0, "states_at_fermi_level_per_eV_per_atom": 0.42, "unenhanced_sommerfeld_coefficient_mJ_per_K2_per_mol_of_atoms": 0.98, "density_g_per_cm3": 6.25, "volume_Å3_per_atom": 22.68, "magnetic_order": "none", "dimensions_of_bonding": 3, "is_polar": false, "nearest_neighbours_Å": {"Ag–Zn": 2.58, "Mg–Ag": 2.78, "Ba–Ag": 3.52}, "neighbours": {"Ba": "8 Ag (6 at 3.52 and 2 at 3.88 Å) and 6 Mg at 4.03 Å", "Mg": "7 Ag (3 at 2.78, 3 at 2.82 and 1 at 2.84 Å), 3 Zn at 3.26 Å and 3 Ba at 4.03 Å", "Ag1": "4 Mg (3 at 2.82 and 1 at 2.84 Å), 3 Zn at 2.86 Å, 6 Ag (3 at 3.12 and 3 at 3.33 Å) and 1 Ba at 3.88 Å", "Ag2": "1 Zn at 2.58 Å, 3 Mg at 2.78 Å, 3 Ag at 3.12 Å and 3 Ba at 3.52 Å", "Zn": "8 Ag (2 at 2.58 and 6 at 2.86 Å)"}, "lowest_mixture_of_other_formulas": [{"formula": "MgAg", "space_group": "Pm-3m", "share_of_atoms": 0.5, "formation_energy_eV_per_atom": -0.211, "structure_is_from": "the Materials Project"}, {"formula": "BaAg2", "space_group": "P6/mmm", "share_of_atoms": 0.309, "formation_energy_eV_per_atom": -0.291, "structure_is_from": "the Materials Project"}, {"formula": "BaZn13", "space_group": "Fm-3c", "share_of_atoms": 0.103, "formation_energy_eV_per_atom": -0.216, "structure_is_from": "the Materials Project"}, {"formula": "BaAg3Zn2", "space_group": "Cmcm", "share_of_atoms": 0.088, "formation_energy_eV_per_atom": -0.225, "structure_is_from": "OQMD"}], "energy_above_that_mixture_meV_per_atom": 105}, "structure": {"cell": {"a": 4.642, "c": 29.163}, "sites": [["Ba", "3a", 0, 0, 0], ["Mg", "6c", 0, 0, 0.2302], ["Ag", "6c", 0, 0, 0.1329], ["Ag", "6c", 0, 0, 0.4116], ["Zn", "3b", 0, 0, 0.5]], "relaxed_in": "r²SCAN", "before_relaxation": {"source": "a calculated one from the Alexandria database", "space_group": "R-3m", "cell": {"a": 4.659, "c": 29.603}, "sites": [["Ba", "3a", 0, 0, 0], ["Mg", "6c", 0, 0, 0.2316], ["Ag", "6c", 0, 0, 0.1342], ["Ag", "6c", 0, 0, 0.4101], ["Zn", "3b", 0, 0, 0.5]]}}, "notes_on_the_results": {"notes": ["The BaAg₂ in the mixture lies 7 meV per atom below a measured form, which is in space group Imma (COD 2009180).", "No lower state came from starting with parallel spins. The first, coarse run had moments, which died in the relaxation."]}, "run_times": {"relaxation_and_ground_state": ["The learned potential PET-MAD, first guess at the structure, which DFT may not use (8 atoms): 11 s on 4 vCPUs (AMD EPYC).", "r²SCAN single point, 5 runs (8 atoms): from 9 s (242 k-points, light settings) to 18 s (242 k-points, spin-polarised, light settings) on 4 vCPUs, summing to 69 s.", "r²SCAN relaxation, 2 runs (8 atoms, 256 k-points, spin-polarised, 5 steps): 10 to 15 s each on 16 vCPUs (AMD EPYC).", "r²SCAN single point with band energies (8 atoms, 338 k-points, bands at 154 k-points): 15 s on 16 vCPUs (AMD EPYC).", "Together these used 16 vCPU-minutes."]}}